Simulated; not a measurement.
{"formula": "Sc5CuIn4", "space_group": "P4/mmm", "property": "a calculation that gave no result", "of": {"calculation": "magnetocrystalline anisotropy", "settings": {"functional": "r2SCAN", "self-consistent": false}}, "method": {"name": "magnetocrystalline anisotropy, for the crystal as relaxed in r²SCAN", "program": "dft"}, "notes": ["The remaining notes are on the crystal's structure and ground state.", "r²SCAN can give a metal moments that are too large, or that the real one lacks, and can choose the wrong order."], "caution": "The crystal's structure or ground state is in some doubt; see the notes after the results.", "structure": {"cell": {"a": 3.255, "c": 20.084}, "sites": [["Sc", "1a", 0, 0, 0], ["Sc", "2g", 0, 0, 0.2126], ["Sc", "2g", 0, 0, 0.4218], ["Cu", "1d", 0.5, 0.5, 0.5], ["In", "2h", 0.5, 0.5, 0.1064], ["In", "2h", 0.5, 0.5, 0.3176]], "relaxed_in": "r²SCAN", "starting_structure": "a calculated one from the Alexandria database"}, "ground_state": {"method": "r²SCAN", "program": "dft", "energy_above_hull_meV_per_atom": 17, "magnetic_order": "ferrimagnetic", "kind_of_order_is_decided_in_this_method": false}, "notes_on_the_results": {"notes": ["The anisotropy is not settled, since the spins' response to spin–orbit coupling could not be solved.", "The remaining notes are on the crystal's structure and ground state.", "The magnetic order is undecided, since the lowest states are too close to rank with confidence."]}, "run_times": {"this_calculation": ["r²SCAN single point with force-theorem magnetic anisotropy, stopped by an error (10 atoms, 196 k-points, spin-polarised): 46 s on 16 vCPUs (AMD EPYC)."]}}